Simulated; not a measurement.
{"formula": "InNpCl5", "space_group": "C2/c", "property": "magnetic ground state among collinear orders", "method": {"name": "r²SCAN+U (U = 1 eV on Np)", "program": "dft", "known_error": "Our tests don't give its error for the magnetic order of a compound of Np or Pu, and it can choose the wrong order, or give one to a crystal that really has none."}, "notes": ["The moments are spins alone, and a site's is that within a sphere whose radius is about 0.4 of its atom's shortest bond.", "A label such as Cl3 counts that element's sites, in the structure's order.", "The values with spin–orbit coupling rest on a further run, with no atom moved and the spins started along c. All the others leave it out. A small change in an actinide's spin doesn't show that the coupling matters little.", "The moments on neptunium are the spins alone, without the orbital moment, which opposes the spin and is usually as large or larger. The real moments on neptunium, and their order, may be quite different, or they may vanish."], "caution": "Some of these results are doubtful; see the notes after them.", "values": {"magnetic_order": "ferromagnetic", "kind_of_order_is_decided_in_this_method": false, "net_moment_μB_per_formula_unit": 3.0, "magnetisation_T": 0.14, "site_moments_μB": {"Np": 2.87, "Cl3": -0.03}, "with_spin_orbit": {"sizes_of_spin_moments_μB": {"Np": 2.72}, "net_spin_moment_μB_per_formula_unit": 2.87}, "without_it_on_the_same_k_points": {"sizes_of_spin_moments_μB": {"Np": 2.87}, "net_spin_moment_μB_per_formula_unit": 3.0}, "list_of_orders": [{"order": "spins opposed in none of the Np–Np pairs at 5.27 Å and half at 7.28 Å", "energy_meV_per_magnetic_atom": -0.2}, {"order": "spins opposed in all of the Np–Np pairs at 5.27 Å and none at 7.28 Å", "energy_meV_per_magnetic_atom": -0.1}, {"order": "spins opposed in half of the Np–Np pairs at 5.27 Å and none at 7.28 Å", "energy_meV_per_magnetic_atom": 0.0}, {"order": "parallel spins", "energy_meV_per_magnetic_atom": 0}]}, "structure": {"cell": {"a": 11.881, "b": 8.426, "c": 10.548, "beta": 113.6}, "sites": [["In", "4e", 0, 0.4782, 0.25], ["Np", "4a", 0, 0, 0], ["Cl", "4e", 0, 0.0802, 0.25], ["Cl", "8f", 0.0799, 0.2857, 0.9957], ["Cl", "8f", 0.2193, 0.1048, 0.6227]], "relaxed_in": "r²SCAN+U (U = 1 eV on Np)", "starting_structure": "a calculated one from the Alexandria database"}, "ground_state": {"method": "r²SCAN+U", "program": "dft", "energy_above_hull_meV_per_atom": 197}, "notes_on_the_results": {"notes": ["By their coarse meshes of k-points, the list's energies can be several meV off.", "The lowest orders that were compared lie within 1 meV per magnetic atom of each other, so in this method the crystal would order only below about 10 K, if at all, unless other pairs of spins couple more strongly.", "The magnetic order is undecided, since the lowest states are too close to rank with confidence. One of them has opposed spins and no net moment, and the values are for another. The pairs that Cl bridges at over 140° are Np–Cl–Np at 5.27 Å (151°).", "No state is clearly lower than this one, of those found from eight collinear starts. The list's distances and energies, per Np, are from rougher runs with fewer k-points, on the structure relaxed from parallel spins. With the two compared states relaxed and with the full k-points, the lowest of them lies 0.1 meV per Np below this state, which is too little to count. The gap depends on the order: in r²SCAN+U and on the same k-points, another state, with opposed spins and no net moment, has a gap that is 0.16 eV wider. The list leaves out further states, from 0.0 up.", "The electrons with a U may settle in several states, and this is the lowest that a search found in this cell."]}}